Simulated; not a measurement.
{"formula": "PuV3O9", "space_group": "C2/c", "property": "relaxed structure and formation energy", "method": {"name": "r²SCAN+U (U = 1 eV on Pu and 1 eV on V)", "program": "dft", "known_error": "On 18 oxides and halides of Np and Pu in our tests, each left out of the fit of its elements' energies, it missed measured formation enthalpies by 0.04 eV per atom on average, but, partly against estimated enthalpies, it put some halides 0.05 to 0.27 too low. Its competing phases and elements may have used any of our builds."}, "notes": ["A learned potential took the relaxation's first steps, and DFT finished it. No distortion of lower symmetry was looked for, except any that an order of spins or orbitals brings, so the crystal may be unstable against one.", "The values with spin–orbit coupling rest on a further run, with no atom moved and the spins started along c. All the others leave it out.", "The energies of the metals with a U, and of O₂, F₂ and Cl₂, each have a shift that is fitted to measured formation enthalpies.", "The density takes Pu's mass number as 244.", "A label such as V1 counts that element's sites, in the structure's order.", "The formation energy is relative to Pu's fitted energy, V's fitted energy and O₂'s fitted energy.", "Our list of phases has no other structure of this formula, so none was compared.", "The moments on plutonium are the spins alone, without the orbital moment, which opposes the spin and is usually as large or larger. The real moments on plutonium, and their order, may be quite different, or they may vanish. With five 5f electrons plutonium's real moment is about 1 μB at most, and with six it is zero, so a larger spin here doesn't mean a larger real moment.", "Plutonium has no stable isotope, so this crystal is radioactive.", "Its two gaps alone don't show whether spin–orbit coupling has inverted the bands.", "The formation energy isn't corrected for spin–orbit coupling.", "In our tests on NpO₂ and PuO₂, the gap in r²SCAN+U was 0.9 to 1.4 eV too narrow (against the measured gaps in McCleskey et al., J. Appl. Phys. 113, 013515, 2013).", "With spin–orbit coupling a gap in r²SCAN+U is usually too narrow, unless the bands are inverted, so it needn't be nearer the real one than the gap without.", "r²SCAN+U can choose the wrong magnetic order, or give one to a crystal that really has none."], "caution": "Some of these results are doubtful; see the notes after them.", "values": {"formation_energy_eV_per_atom": -2.61, "energy_above_hull_meV_per_atom": 35, "band_gap_eV": 0.68, "gap_is_direct": true, "least_direct_gap_eV": 0.68, "density_g_per_cm3": 3.59, "volume_Å3_per_atom": 19.25, "magnetic_order": "ferromagnetic", "kind_of_order_is_decided_in_this_method": true, "net_moment_μB_per_formula_unit": 5.0, "band_gap_with_spin_orbit_eV": 0.38, "dimensions_of_bonding": 3, "is_polar": false, "nearest_neighbours_Å": {"V–O": 1.66, "Pu–O": 2.32}, "neighbours": {"Pu": "6 O (4 at 2.32 and 2 at 2.34 Å) [PuO₆ octahedron, angles 85 to 95°]", "V1 and V2": "4 O at 1.66 to 1.77 Å [VO₄ tetrahedron]", "O1": "2 V at 1.76 Å (180° apart)", "O2": "2 V at 1.77 Å (153° apart)", "O3, O4 and O5": "1 V at 1.66 Å and 1 Pu at 2.32 to 2.34 Å"}, "shortest_distances_of_other_pairs_Å": {"V–V": 3.44, "Pu–V": 3.79}, "lowest_mixture_of_other_formulas": [{"formula": "V2O5", "space_group": "P4/n", "share_of_atoms": 0.538, "formation_energy_eV_per_atom": -2.296, "structure_is_from": "our own calculations"}, {"formula": "PuVO4", "space_group": "I4_1/amd", "share_of_atoms": 0.462, "formation_energy_eV_per_atom": -3.053, "structure_is_from": "our own calculations"}], "energy_above_that_mixture_meV_per_atom": 35}, "structure": {"cell": {"a": 15.457, "b": 7.432, "c": 10.856, "beta": 126.59}, "sites": [["Pu", "4c", 0.25, 0.25, 0], ["V", "4e", 0, 0.4506, 0.25], ["V", "8f", 0.1071, 0.1038, 0.1707], ["O", "4a", 0, 0, 0], ["O", "8f", 0.0591, 0.3123, 0.1862], ["O", "8f", 0.0952, 0.4214, 0.8925], ["O", "8f", 0.1473, 0.0264, 0.8205], ["O", "8f", 0.2086, 0.1377, 0.1604]], "relaxed_in": "r²SCAN+U (U = 1 eV on Pu and 1 eV on V)", "before_relaxation": {"source": "a calculated one from the Alexandria database", "space_group": "C2/c", "cell": {"a": 15.324, "b": 7.469, "c": 10.942, "beta": 126.73}, "sites": [["Pu", "4c", 0.25, 0.25, 0], ["V", "4e", 0, 0.4527, 0.25], ["V", "8f", 0.1115, 0.1016, 0.1725], ["O", "4a", 0, 0, 0], ["O", "8f", 0.0594, 0.3123, 0.186], ["O", "8f", 0.1006, 0.4146, 0.8953], ["O", "8f", 0.154, 0.0328, 0.826], ["O", "8f", 0.2146, 0.1385, 0.156]]}}, "notes_on_the_results": {"notes": ["The hull is built from a list of measured and predicted phases of these elements, in the same method. Most of those were relaxed by a learned potential and then loosely by DFT, which in a few left the potential's cell as it was. Where a further search of such a phase's structure and magnetic order ended lower and lowers the hull, that result counts.", "Through its 6 O, Pu shares corners with 6 V. Through its 4 O, each V shares corners with 2 Pu and 2 V (V–O–V 153 to 180°).", "Occupations of the f and d shells' natural orbitals, out of 1 for each spin, with U = 1 eV on Pu and 1 eV on V: Pu, majority 0.99, 0.98, 0.97, 0.96, 0.94, 0.07 × 2 and minority 0.05 × 2, 0.04, 0.02 × 3, 0.00; V1, majority 0.37, 0.35, 0.33, 0.32, 0.29 and minority 0.36, 0.34, 0.31, 0.28, 0.27; V2, majority 0.38, 0.34, 0.32, 0.31, 0.30 and minority 0.36, 0.34, 0.30, 0.29, 0.27. These 5f orbitals are found without spin–orbit coupling, which would mix them, so the real states are combinations of them.", "The electrons with a U may settle in several states, and this is the lowest that a search found in this cell.", "The band gap is direct, at Γ. Both edges of the gap belong to the majority spin."]}, "run_times": {"relaxation_and_ground_state": ["The learned potential PET-OMat, first guess at the structure, which DFT may not use (26 atoms): 10 s on 4 vCPUs (Intel Xeon).", "r²SCAN+U single point, 13 runs (spin-polarised): from 52 s (26 atoms, 24 k-points) to 36 min (52 atoms, 64 k-points) on 16 vCPUs (Intel Xeon), summing to 2.0 h.", "r²SCAN+U single point, 6 runs (spin-polarised): from 7.3 min (52 atoms, 24 k-points, light settings) to 35 min (52 atoms, 64 k-points) on 32 vCPUs (Intel Xeon), summing to 2.0 h.", "r²SCAN+U single point, 2 runs (26 atoms, 16 k-points, spin-polarised, light settings): 43 s to 5.3 min each on 4 vCPUs (Intel Xeon).", "r²SCAN+U search for the lowest filling of the orbitals, 2 runs (26 atoms, 9 k-points, spin-polarised, light settings): 2.1 to 5.0 min each on 4 vCPUs (Intel Xeon).", "r²SCAN+U relaxation (26 atoms, 96 k-points, spin-polarised, 13 steps): 33 min on 16 vCPUs (Intel Xeon).", "r²SCAN+U single point with band energies, 3 runs (26 atoms, spin-polarised): from 46 s (30 k-points, bands at 12 k-points) to 8.3 min (128 k-points, bands at 90 k-points) on 16 vCPUs (Intel Xeon), summing to 11 min.", "r²SCAN+U+SOC single point with band energies, 2 runs (26 atoms, 30 k-points): 22 min (bands at 12 k-points) and 36 min (with a search for the band edges over many further k-points) on 16 vCPUs (Intel Xeon).", "Together these used 124 vCPU-hours."]}}